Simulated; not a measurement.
{"material": "amorphous SiO₂/largely crystalline HfO₂ with an oxide layer of Y", "family": "dipole layers between amorphous silica and largely crystalline hafnia", "design": {"dopant": "Y", "codopant": null, "share": 50}, "added_cations_1e14_per_cm2": {"Y": 7.26}, "method": "Learned potentials made this structure. NEP89 quenched the two films, and PET-MAD relaxed them, and then, with every mass set to 25 u, melted the middle of the stack at 5000 K, held it at 3200 K for 4.5 ps, cooled it to 1400 K in 9 ps and then to 100 K, and relaxed it. r²SCAN at 500 eV (PAW, Γ point, dipole correction) then relaxed it for up to 12 steps, towards 0.12 eV/Å. Atoms tagged 0 stayed where the potentials put them, and those tagged 2 moved as one body. The undoped stacks' and crystalline oxides' values were calculated beforehand in the DFT code, with the same PAW files. A threshold shift is the vacuum step of a blank, which is the same stack with a layer of HfO₂, less this stack's.", "check_against_measurements": "This method missed its check: for six elements, differences between mean shifts were 0.32 V off, where 0.25 was allowed and predicting no change gives 0.44. That supports a large change's direction, and not its size. The other quantities are unchecked. Measured with Y alone, in other stacks: −0.14 V for 0.1 nm of its oxide, and −0.22 V for 0.7 nm (Zheng et al., IEEE Transactions on Electron Devices, 2022).", "limits": "There is no silicon channel, gate metal or fixed charge, and the layer was put at the interface by hand. The potentials have no explicit long-range electrostatics. PET-MAD's energies favour large dipoles more than r²SCAN's do, so it probably exaggerates differences between layers. The slab's free faces can set its gap. The melt's height is fixed by an assumed volume for each oxide, which the added thickness mostly repeats.", "note": "This is one small glass. Its step scatters from glass to glass by 0.6 to 1.2 V, depending on the layer, so only the mean of many is a prediction. A state's shares are as the DFT code divides it among the atoms, and another division would give other shares.", "zero_of_the_shifts": "The blank only adds HfO₂ to HfO₂, which should shift nothing, yet its vacuum step lies 0.26 ± 0.05 V from that of the stack with no layer, for an unknown cause. So the zero of these shifts is unsure by about that much, and those from the blank were mostly more negative than the measured ones.", "threshold_shift_of_all_cells_V": {"mean": -0.468, "standard_error": 0.07, "cells": 128, "mean_from_the_stack_with_no_layer": -0.203}, "r2SCAN": {"vacuum_step_hafnia_less_silica_eV": -1.651, "slab_gap_eV": 4.153, "highest_filled_state_shares": {"O": 0.95, "Si": 0.01, "Hf": 0.01, "Y": 0.03}, "lowest_empty_state_shares": {"O": 0.4, "Si": 0.0, "Hf": 0.6, "Y": 0.0}, "threshold_shift_V": 0.067, "largest_force_left_eV_per_angstrom": 0.117, "dopants": {"Y": {"effective_coordination_number": 5.36, "oxygen_bond_angstrom": 2.273, "share_of_its_oxygens_on_Si": 0.42, "share_of_its_oxygens_on_Hf": 0.65}}, "Si_O_Si_bridges": 41, "oxygens_on_one_Si": 14, "O_O_bonds": 0}, "structure_from_the_learned_potentials": {"cell_angstrom": [10.5, 10.5, 29.0], "elements": "O O Si O O O O Si O O O Si O O O Si O Si Si O O O O O O O Si O Si Si O O O Si O O Si O Si O Si O O O O Si O O Si O Si O O O O Si O O Si O O Si Si O O Si Si O Si Si O O O Hf O Hf O Hf Hf Hf Hf Hf O O O O O Hf O O O O O O O Hf O Hf O Hf O Hf O O Hf O Hf O Hf O O O Hf O O O O Hf O O O O O Hf O Hf Hf O O O Hf O Hf O O O O Hf O Hf O O O O Y O Y O O Y Y O Y O O O Y O Y Y O O O O", "tags": "01110110011110011111010011011001010100000110011000001100011110110000110111122212122222121112121122212221112212111122212212121121121111112222212111111111111111111111", "positions_angstrom": [[8.967, 6.445, 8.177], [2.974, 7.946, 16.419], [2.895, 2.73, 14.758], [4.982, 6.717, 9.78], [9.405, 0.626, 8.063], [7.956, 5.725, 12.352], [9.313, 4.917, 10.323], [9.169, 3.607, 6.308], [5.308, 5.463, 5.349], [10.446, 1.382, 12.683], [0.714, 7.268, 13.052], [7.372, 7.176, 11.833], [3.01, 7.061, 11.515], [7.286, 8.563, 7.94], [1.901, 3.538, 7.59], [2.005, 10.286, 10.785], [8.74, 0.586, 10.673], [2.037, 4.34, 8.989], [9.698, 10.472, 9.507], [2.83, 9.459, 9.67], [4.008, 9.13, 7.43], [3.637, 4.689, 9.1], [6.119, 5.39, 7.782], [0.86, 5.498, 8.85], [2.922, 1.111, 11.111], [5.086, 9.08, 15.182], [3.455, 10.267, 8.425], [8.461, 2.989, 11.795], [2.115, 7.871, 12.632], [6.698, 5.622, 6.23], [3.082, 10.198, 5.268], [0.666, 0.312, 10.073], [2.336, 0.606, 7.601], [4.01, 7.83, 15.195], [7.866, 4.524, 5.883], [3.62, 3.05, 13.284], [9.377, 0.523, 6.436], [7.292, 7.122, 5.874], [1.704, 3.716, 5.987], [3.676, 7.601, 5.134], [1.979, 0.696, 6.006], [1.792, 9.381, 12.075], [5.735, 7.328, 12.108], [3.804, 6.419, 7.314], [4.608, 0.813, 8.948], [4.95, 3.541, 12.401], [5.273, 10.406, 11.397], [8.884, 2.026, 5.984], [8.414, 7.812, 8.851], [9.402, 3.874, 7.893], [4.685, 5.792, 8.505], [0.396, 0.261, 5.859], [1.657, 3.546, 10.319], [6.193, 3.615, 13.384], [2.661, 4.949, 5.424], [9.754, 5.168, 8.798], [0.123, 4.007, 5.626], [10.223, 4.49, 12.905], [8.905, 1.432, 12.062], [4.566, 4.999, 11.832], [7.721, 7.399, 10.279], [7.172, 8.71, 6.307], [8.992, 4.54, 11.851], [5.081, 2.549, 11.112], [8.358, 9.813, 5.938], [4.127, 9.036, 5.813], [3.829, 6.07, 5.731], [2.122, 2.226, 5.43], [4.519, 6.527, 11.323], [4.552, 1.088, 10.62], [5.762, 9.239, 5.641], [9.572, 8.867, 9.271], [9.132, 3.786, 18.191], [7.247, 2.85, 17.92], [1.608, 7.219, 18.874], [3.893, 9.306, 22.331], [0.392, 5.425, 23.811], [2.14, 1.47, 23.435], [5.39, 5.555, 19.693], [7.389, 4.062, 22.341], [3.768, 3.463, 18.075], [2.142, 6.722, 23.439], [9.132, 5.472, 21.86], [7.394, 7.87, 23.866], [9.129, 0.222, 21.848], [0.391, 7.868, 23.862], [3.914, 9.896, 20.139], [0.391, 4.059, 22.337], [7.386, 9.466, 20.135], [2.183, 1.278, 14.536], [7.631, 1.435, 19.346], [5.644, 8.192, 22.05], [7.415, 4.122, 15.912], [2.14, 5.471, 21.856], [8.974, 6.878, 18.791], [0.187, 1.047, 14.902], [7.389, 2.617, 23.864], [7.391, 9.308, 22.331], [9.138, 2.946, 22.048], [9.091, 5.244, 19.709], [9.14, 8.192, 22.047], [0.39, 9.307, 22.333], [7.386, 0.175, 23.806], [0.448, 4.445, 20.139], [7.194, 2.369, 14.587], [0.41, 9.507, 20.273], [9.137, 1.471, 23.434], [5.64, 2.945, 22.05], [1.987, 0.267, 19.71], [5.643, 5.474, 21.858], [2.474, 2.042, 18.844], [7.624, 7.224, 15.967], [0.56, 2.895, 18.396], [7.007, 1.524, 16.484], [3.893, 0.172, 23.804], [2.143, 2.942, 22.045], [0.392, 2.615, 23.857], [9.203, 0.035, 19.711], [5.638, 0.222, 21.846], [3.892, 7.867, 23.862], [7.275, 4.501, 20.14], [2.142, 8.192, 22.047], [3.96, 6.864, 20.273], [5.643, 6.721, 23.444], [0.399, 2.09, 16.619], [6.334, 5.807, 16.372], [5.639, 1.468, 23.434], [10.409, 6.551, 15.848], [3.939, 4.084, 20.171], [0.383, 0.175, 23.804], [5.796, 0.301, 19.672], [10.356, 9.635, 15.236], [2.287, 5.626, 19.661], [5.802, 4.248, 17.926], [3.821, 2.726, 16.091], [0.142, 1.452, 19.696], [7.388, 5.425, 23.822], [9.14, 6.722, 23.443], [3.888, 2.614, 23.864], [3.891, 4.059, 22.338], [2.138, 0.22, 21.851], [5.628, 9.644, 18.028], [3.891, 5.424, 23.813], [2.182, 9.785, 18.048], [10.227, 4.442, 15.314], [5.614, 1.077, 14.389], [1.432, 3.05, 12.285], [7.917, 8.327, 12.832], [6.055, 6.836, 18.221], [9.569, 7.813, 14.301], [4.946, 0.548, 16.335], [5.176, 1.824, 18.448], [0.682, 8.26, 17.235], [7.865, 0.838, 13.161], [4.832, 6.411, 15.271], [9.22, 2.47, 14.745], [3.786, 8.16, 18.478], [3.831, 5.562, 18.208], [6.13, 9.803, 13.205], [7.606, 8.35, 17.886], [1.831, 4.339, 17.938], [1.668, 3.78, 14.628], [3.202, 8.018, 13.813], [9.385, 9.612, 17.973]]}, "structure_after_r2SCAN": {"cell_angstrom": [10.5, 10.5, 29.0], "elements": "O O Si O O O O Si O O O Si O O O Si O Si Si O O O O O O O Si O Si Si O O O Si O O Si O Si O Si O O O O Si O O Si O Si O O O O Si O O Si O O Si Si O O Si Si O Si Si O O O Hf O Hf O Hf Hf Hf Hf Hf O O O O O Hf O O O O O O O Hf O Hf O Hf O Hf O O Hf O Hf O Hf O O O Hf O O O O Hf O O O O O Hf O Hf Hf O O O Hf O Hf O O O O Hf O Hf O O O O Y O Y O O Y Y O Y O O O Y O Y Y O O O O", "tags": "01110110011110011111010011011001010100000110011000001100011110110000110111122212122222121112121122212221112212111122212212121121121111112222212111111111111111111111", "positions_angstrom": [[8.967, 6.445, 8.177], [3.034, 7.641, 16.283], [2.878, 2.605, 14.672], [5.037, 6.716, 9.756], [9.405, 0.626, 8.063], [7.878, 5.654, 12.293], [9.312, 4.864, 10.318], [9.169, 3.607, 6.308], [5.308, 5.463, 5.349], [10.438, 1.319, 12.583], [0.684, 7.15, 12.818], [7.352, 7.131, 11.801], [3.002, 7.032, 11.354], [7.286, 8.563, 7.94], [1.901, 3.538, 7.59], [2.01, 10.266, 10.778], [8.715, 0.542, 10.607], [2.033, 4.34, 8.988], [9.716, 10.441, 9.478], [2.832, 9.447, 9.659], [4.008, 9.13, 7.43], [3.629, 4.705, 9.112], [6.119, 5.39, 7.782], [0.86, 5.498, 8.85], [2.919, 1.094, 11.104], [5.031, 8.945, 15.06], [3.455, 10.267, 8.425], [8.405, 2.923, 11.786], [2.092, 7.782, 12.494], [6.698, 5.622, 6.23], [3.082, 10.198, 5.268], [0.669, 0.286, 10.066], [2.336, 0.606, 7.601], [4.035, 7.636, 15.033], [7.866, 4.524, 5.883], [3.58, 3.064, 13.229], [9.377, 0.523, 6.436], [7.292, 7.122, 5.874], [1.704, 3.716, 5.987], [3.676, 7.601, 5.134], [1.979, 0.696, 6.006], [1.813, 9.34, 12.059], [5.72, 7.327, 12.083], [3.804, 6.419, 7.314], [4.608, 0.813, 8.948], [4.935, 3.531, 12.384], [5.265, 10.383, 11.362], [8.884, 2.026, 5.984], [8.414, 7.812, 8.851], [9.402, 3.874, 7.893], [4.685, 5.792, 8.505], [0.396, 0.261, 5.859], [1.647, 3.527, 10.301], [6.157, 3.549, 13.402], [2.661, 4.949, 5.424], [9.754, 5.168, 8.798], [0.123, 4.007, 5.626], [10.136, 4.422, 12.92], [8.896, 1.365, 11.994], [4.596, 4.999, 11.812], [7.719, 7.389, 10.264], [7.172, 8.71, 6.307], [8.94, 4.479, 11.83], [5.085, 2.538, 11.099], [8.358, 9.813, 5.938], [4.127, 9.036, 5.813], [3.829, 6.07, 5.731], [2.122, 2.226, 5.43], [4.522, 6.513, 11.275], [4.546, 1.08, 10.61], [5.762, 9.239, 5.641], [9.598, 8.839, 9.249], [9.356, 3.636, 17.941], [7.432, 2.709, 17.788], [1.787, 7.057, 18.717], [4.108, 9.105, 22.126], [0.606, 5.224, 23.605], [2.355, 1.269, 23.229], [5.586, 5.378, 19.493], [7.603, 3.861, 22.136], [3.943, 3.291, 17.922], [2.356, 6.521, 23.234], [9.346, 5.271, 21.654], [7.608, 7.669, 23.66], [9.343, 0.02, 21.642], [0.605, 7.667, 23.656], [4.12, 9.684, 19.95], [0.605, 3.858, 22.131], [7.598, 9.278, 19.94], [2.232, 1.144, 14.35], [7.836, 1.25, 19.145], [5.858, 7.991, 21.845], [7.653, 4.053, 15.728], [2.354, 5.27, 21.65], [9.116, 6.696, 18.657], [0.26, 0.857, 14.78], [7.603, 2.416, 23.658], [7.605, 9.107, 22.126], [9.352, 2.745, 21.842], [9.288, 5.046, 19.511], [9.354, 7.991, 21.842], [0.604, 9.106, 22.127], [7.6, -0.026, 23.6], [0.639, 4.254, 19.959], [7.244, 2.233, 14.463], [0.623, 9.308, 20.055], [9.351, 1.27, 23.228], [5.854, 2.744, 21.844], [2.202, 0.061, 19.509], [5.857, 5.273, 21.652], [2.667, 1.85, 18.69], [7.71, 7.108, 15.769], [0.763, 2.676, 18.242], [7.062, 1.439, 16.351], [4.107, -0.029, 23.599], [2.357, 2.741, 21.839], [0.606, 2.414, 23.651], [9.412, -0.151, 19.513], [5.852, 0.021, 21.64], [4.106, 7.666, 23.656], [7.478, 4.26, 19.903], [2.356, 7.991, 21.842], [4.17, 6.686, 20.085], [5.857, 6.52, 23.238], [0.539, 1.745, 16.555], [6.453, 5.669, 16.16], [5.853, 1.267, 23.229], [10.462, 6.418, 15.75], [4.15, 3.913, 19.986], [0.597, -0.026, 23.598], [5.999, 0.118, 19.483], [10.463, 9.435, 15.07], [2.467, 5.462, 19.475], [5.968, 4.081, 17.704], [3.856, 2.548, 15.966], [0.346, 1.265, 19.563], [7.602, 5.224, 23.616], [9.354, 6.521, 23.238], [4.102, 2.413, 23.658], [4.106, 3.858, 22.132], [2.352, 0.018, 21.646], [5.827, 9.487, 17.836], [4.105, 5.223, 23.608], [2.458, 9.641, 17.814], [10.117, 4.291, 15.318], [5.644, 0.956, 14.309], [1.388, 3.019, 12.253], [7.928, 8.26, 12.797], [6.206, 6.668, 18.01], [9.607, 7.636, 14.175], [4.977, 0.398, 16.233], [5.338, 1.667, 18.342], [0.869, 8.085, 17.031], [7.87, 0.729, 13.076], [4.945, 6.271, 15.068], [9.276, 2.238, 14.729], [3.984, 7.955, 18.272], [4.006, 5.4, 18.029], [6.121, 9.688, 13.118], [7.778, 8.176, 17.714], [2.02, 4.144, 17.802], [1.596, 3.592, 14.63], [3.16, 7.805, 13.701], [9.561, 9.428, 17.782]]}, "run_times": ["melt and quench of 2 cells with the learned potential PET-MAD, 64 runs (164 atoms): 2,638 to 8,267 s each on 4 vCPUs (AMD EPYC, Intel Xeon).", "r²SCAN relaxation, 128 runs (164 atoms): 107 to 719 s each on 16 vCPUs (AMD EPYC, Intel Xeon).", "HSE06 single point, 4 runs (164 atoms): 399 to 619 s each on 16 vCPUs (AMD EPYC, Intel Xeon)."]}